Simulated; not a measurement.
{"material": "amorphous Al₅₈Sr₂₂Hf₂₀ oxide", "nominal_atomic_percent": {"Al": 23.29, "Hf": 8.03, "O": 59.84, "Sr": 8.84}, "how_its_cells_were_made": "The learned potential PET-MAD-S 1.6 cooled 6 melts of about 100 atoms (starting temperature 3600 to 4200 K) at 80 to 92 K/ps, with its pressure corrected to DFT's, to 45% of their starting temperature, and then to 300 K in a few ps. VASP, in r²SCAN+rVV10 without spin, then relaxed each glass's atoms and volume at 0 K. Springs kept the hot anions from pairing. So fast a quench leaves more disorder than a real glass has, and the composition may really crystallise or unmix.", "cell": "Number 6 of 6. One cell's values scatter about the glass's.", "atoms_in_the_cell": {"Al": 22, "Hf": 8, "O": 57, "Sr": 8}, "structure": {"method": "A learned potential's quench, last relaxed in r²SCAN+rVV10 by our DFT code.", "cubic_cell_side_angstrom": 10.785, "positions_angstrom": {"Al": [[5.8, 1.84, 8.73], [7.5, 4.25, 9.01], [3.05, 10.66, 10.04], [6.86, 5.43, 3.3], [2.04, 7.74, 0.05], [2.8, 8.63, 3.0], [1.79, 9.85, 5.33], [5.14, 9.44, 5.96], [1.77, 4.36, 7.54], [1.27, 6.41, 3.04], [6.28, 6.87, 9.79], [4.3, 6.51, 4.79], [0.83, 5.84, 9.56], [5.56, 8.8, 1.3], [6.2, 3.14, 1.19], [0.54, 10.47, 7.74], [9.7, 8.24, 9.45], [6.19, 9.88, 9.14], [8.29, 4.34, 5.98], [9.6, 7.26, 3.6], [10.28, 3.49, 9.88], [8.67, 8.99, 1.38]], "Hf": [[10.62, 7.05, 6.43], [8.78, 5.83, 1.05], [10.44, 1.79, 5.8], [2.09, 3.45, 4.42], [5.02, 4.46, 7.42], [8.34, 9.84, 4.32], [9.11, 0.96, 9.48], [7.16, 0.55, 1.46]], "O": [[0.39, 7.05, 4.45], [9.58, 0.04, 5.39], [0.93, 4.02, 9.05], [7.03, 8.34, 9.14], [7.23, 4.5, 1.79], [5.16, 9.69, 7.72], [10.42, 1.98, 10.71], [8.89, 7.99, 5.16], [1.19, 3.42, 6.22], [2.41, 0.7, 0.68], [5.21, 6.21, 8.51], [8.87, 10.5, 0.47], [7.56, 5.65, 10.07], [2.89, 7.23, 4.05], [9.99, 9.9, 8.92], [5.94, 1.79, 2.43], [2.02, 10.67, 8.63], [10.23, 5.11, 10.59], [8.37, 0.66, 3.05], [8.69, 2.67, 5.87], [5.09, 7.68, 5.83], [4.54, 3.53, 1.02], [5.94, 3.51, 9.3], [1.29, 6.08, 7.66], [4.34, 1.06, 9.38], [7.13, 0.61, 8.81], [8.06, 6.66, 2.87], [7.39, 2.11, 0.28], [0.97, 8.87, 6.65], [3.3, 3.72, 8.08], [7.12, 4.49, 4.7], [8.83, 3.15, 8.99], [3.2, 8.89, 10.26], [4.29, 9.23, 2.39], [2.4, 6.05, 10.36], [10.33, 1.27, 7.85], [2.07, 4.85, 3.0], [3.53, 9.95, 5.58], [8.93, 7.72, 0.24], [5.6, 7.24, 0.56], [9.44, 7.32, 8.01], [1.75, 9.91, 3.57], [7.1, 9.24, 2.16], [5.28, 6.05, 3.44], [1.91, 7.64, 1.8], [7.22, 4.8, 7.34], [9.62, 5.41, 6.0], [5.84, 10.14, 0.13], [5.53, 2.42, 7.05], [3.61, 2.32, 4.55], [0.54, 7.63, 9.89], [9.66, 8.93, 2.81], [6.53, 10.16, 5.17], [3.89, 5.15, 5.87], [1.25, 0.5, 6.16], [0.63, 2.21, 3.93], [10.4, 6.17, 2.28]], "Sr": [[3.96, 5.69, 1.5], [7.28, 7.29, 6.9], [3.35, 1.26, 6.99], [2.85, 2.9, 10.37], [3.27, 7.92, 7.9], [0.12, 0.61, 2.05], [3.71, 0.83, 2.67], [6.54, 2.01, 4.82]]}}, "density": {"method": "The volume that VASP's r²SCAN+rVV10 gave after the learned potential's quench.", "known_error": "It was 4% from the measured density (root mean square) in 45 oxide glasses and dense films.", "g_per_cm3": 4.81}, "thermal_conductivity": {"method": "Calculated by the harmonic theory of Allen and Feldman, in r²SCAN+rVV10 without spin, by our plane-wave PAW DFT code. That relaxed the cell's atoms again at its volume, to 0.003 eV/Å, and found its force constants by perturbation theory, at 500 eV and Γ. They were interpolated to 4×4×4 wavevectors, with the long-ranged forces of the Born charges. A mode's diffusivity sums its couplings to the others by the heat flux, and we gave that sum's delta function a Gaussian's standard deviation of 1.3 meV, which is four spacings of the lower half of the modes. The modes have Bose–Einstein statistics, and the structure is frozen at every temperature. Anharmonicity, the long free paths of sound waves, any electrons' heat and a film's interfaces are left out.", "known_error": "It usually reads low, and it failed its check on films. For about 55 bulk oxide glasses at room temperature, it gave a median 0.8 of the measured value, and 0.65 to 1.1 for eight in ten. About a quarter of those were measured as diffusivities, which we multiplied by our own heat capacities. For 19 oxide and nitride films the median was 0.8 too, but that range was 0.5 to 1.6, and it predicted the changes between one laboratory's films no better than assuming none. In–Zn and In–Ga–Zn oxides read 0.45 to 0.75, and no oxide of Hf or Zr could be checked. Other temperatures are nearly unchecked, and the cold values can be much lower still, as Si₃N₄'s was at 100 K.", "at_300_k_w_per_m_k": 0.795, "along_x_y_and_z_at_300_k_w_per_m_k": [0.797, 0.782, 0.806], "by_temperature_w_per_m_k": {"100 K": 0.391, "150 K": 0.541, "200 K": 0.652, "250 K": 0.734, "300 K": 0.795, "400 K": 0.874, "500 K": 0.921, "600 K": 0.949}}, "dielectric_response": {"method": "Perturbation theory in r²SCAN+rVV10 by our DFT code, on a shifted 2×2×2 mesh, with the ions' part from the harmonic modes at Γ. One soft mode can dominate that part in a cell.", "known_error": "These weren't themselves checked against measurements. In 356 oxide cells both constants were a median 2% above those of a method in VASP, whose static constant erred by about 25% against measured oxides. That one was 1.6 to 1.8 times too high for five of nine films with much La or Zr, and only 0.4 to 0.6 of the four highest measured constants, those of Nb₂O₅, SrTa₂O₆, LaLuO₃ and a bismuth borate.", "electronic_dielectric_constant": 3.09, "static_dielectric_constant": 13.0, "mean_born_charges_e": {"Al": 2.7, "Hf": 4.45, "O": -2.01, "Sr": 2.47}}, "run_times": ["r²SCAN+rVV10 relaxation, perturbation theory with a field and Allen–Feldman sums in our DFT code (95 atoms): 464 s on 16 vCPUs (AMD EPYC)."]}